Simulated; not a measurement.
{"formula": "ZrNbB2", "space_group": "Amm2", "property": "plasma frequency and Fermi velocity", "method": {"name": "r²SCAN", "program": "The DFT code and BoltzTraP2 26.3.1", "known_error": "In our tests on 28 metals, its plasma frequencies missed the measured ones by 13% in the median and were mostly too high, most of all in the magnets Fe and FeSn, at 1.7 and 2.6 times the measured."}, "notes": ["BoltzTraP2 interpolated the bands from 621 irreducible k-points. The sums over the Fermi surface are at 300 K, without spin–orbit coupling. The plasma frequency is Drude's, unscreened. All electrons are taken to have one mean free path λ, which isn't calculated. Correlations that make electrons heavier are left out."], "values": {"plasma_frequency_eV": 4.62, "rms_fermi_velocity_1e5_m_per_s": 5.4, "resistivity_times_mean_free_path_1e-16_ohm_m2": 13.0, "lowest_plasma_frequency_eV": 3.25, "highest_plasma_frequency_eV": 6.41, "resistivity_times_mean_free_path_along_best_axis_1e-16_ohm_m2": 7.0, "resistivity_times_mean_free_path_along_worst_axis_1e-16_ohm_m2": 24.1}, "structure": {"cell": {"a": 3.186, "b": 3.412, "c": 9.167}, "sites": [["Zr", "2a", 0, 0, 0], ["Nb", "2b", 0.5, 0, 0.2868], ["B", "2a", 0, 0, 0.7066], ["B", "2b", 0.5, 0, 0.6009]], "relaxed_in": "r²SCAN", "starting_structure": "a calculated one from the Materials Project"}, "ground_state": {"method": "r²SCAN", "program": "dft", "energy_above_hull_meV_per_atom": 46, "magnetic_order": "none"}, "notes_on_the_results": {"notes": ["The plasma frequency is 6.41 eV along a, 3.52 along b and 3.25 along c, with a root mean square of 4.62. On their own k-mesh, these sums have 0.35 states per eV and atom at the Fermi level.", "The resistivity times λ is 7.00 × 10⁻¹⁶ Ω m² along a, 21.6 along b and 24.1 along c, with a harmonic mean of 13.0."]}, "run_times": {"this_property": ["r²SCAN single point with band energies, 3 runs (4 atoms, 864 k-points): from 12 s (bands at 264 k-points) to 17 s (bands at 621 k-points) on 4 vCPUs (AMD EPYC), summing to 45 s.", "BoltzTraP2, band interpolation and Boltzmann transport, 2 runs (4 atoms, 3 bands): 7 s (264 irreducible k-points) and 7 s (621 irreducible k-points) on 4 vCPUs (Intel Xeon).", "Together these used 3.9 vCPU-minutes."]}}